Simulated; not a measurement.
{"formula": "OsO4", "space_group": "I-42m", "property": "band gap", "method": {"name": "HSE06, without phonons or spin–orbit coupling, but for the values that name the coupling", "program": "dft", "known_error": "In our tests on crystals of molecules or rare-gas atoms, HSE06's gap was 2 to 4.6 eV narrower than our G₀W₀'s and 3.8 narrower than one measured band gap, though 0.3 above one edge of absorption."}, "notes": ["The change that spin–orbit coupling makes to the gap is from HSE06 made self-consistent with it.", "Coordinates of k are in the reciprocal axes of the conventional cell."], "values": {"band_gap_eV": 4.51, "gap_type": "indirect", "valence_top_at": "zone-boundary point k = (0.5, 0.5, 0)", "conduction_bottom_at": "zone-boundary point k = (0, 0, 1)", "least_direct_gap_eV": 4.77, "least_direct_gap_at": "zone-boundary point k = (0, 0, 1)", "band_gap_with_spin_orbit_eV": 4.5, "least_direct_gap_with_spin_orbit_eV": 4.69}, "structure": {"cell": {"a": 4.34, "c": 7.984}, "sites": [["Os", "2a", 0, 0, 0], ["O", "8i", 0.2267, 0.2267, 0.1219]], "relaxed_in": "r²SCAN+rVV10", "starting_structure": "a calculated one from the Materials Project"}, "ground_state": {"method": "r²SCAN+rVV10", "program": "dft", "energy_above_hull_meV_per_atom": 6, "band_gap_eV": 3.52, "band_gap_with_spin_orbit_eV": 3.5, "magnetic_order": "none"}, "notes_on_the_results": {"notes": ["The remaining notes are on the crystal's structure and ground state.", "The crystal's relaxation began in space group C2 with 5 atoms in the primitive cell, and ended within 0.03 Å of the higher symmetry of space group I-42m.", "The crystal lies 6 meV per atom above another structure of this formula, one from the Materials Project in space group C2/c."]}, "run_times": {"this_property": ["HSE06 single point with band energies, 2 runs (5 atoms, 75 k-points): 8 s (bands at 5 k-points) and 8 s (bands at 2 k-points) on 16 vCPUs (AMD EPYC).", "HSE06+SOC single point with band energies (5 atoms, 75 k-points, bands at 2 k-points): 27 s on 16 vCPUs (AMD EPYC).", "Together these used 11 vCPU-minutes."]}}